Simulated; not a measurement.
{"formula": "NaAgCeCl6", "space_group": "P-31c", "property": "spin–orbit splittings at the band edges", "method": {"name": "r²SCAN with spin–orbit coupling", "program": "dft", "known_error": "In our tests on 11 semiconductors with no atom heavier than tellurium, r²SCAN's split-off energies were typically 5% under the measured ones (in Carrier and Wei, arXiv:cond-mat/0403409), while its gaps are usually too narrow, and its spin splittings have had only one test against measurement (Sakano et al., arXiv:1205.3005)."}, "notes": ["The bands, and so the gap, were made self-consistent with spin–orbit coupling, with no atom moved.", "The crystal has an inversion, which with time reversal keeps every level twofold, so no band's spins are split.", "Coordinates of k are in the reciprocal axes of the conventional cell.", "The remaining notes are on the crystal's structure and ground state.", "r²SCAN+rVV10 puts Cu's and Ag's filled d levels too high, so such a compound's gap is typically 1 to 2 eV too narrow, and can close."], "values": {"r²SCAN_gap_without_the_coupling_eV": 0.82, "r²SCAN_gap_with_the_coupling_eV": 0.71, "valence_top_at": "near k = (0.67, −0.33, 0.33)", "conduction_bottom_at": "Γ", "valence_spin_splitting_meV": 0, "valence_spin_splitting_coefficient_α_eV_Å": 0, "conduction_spin_splitting_meV": 0, "conduction_spin_splitting_coefficient_α_eV_Å": 0}, "structure": {"cell": {"a": 6.678, "c": 12.339}, "sites": [["Na", "2b", 0, 0, 0], ["Ag", "2c", "1/3", "2/3", 0.25], ["Ce", "2d", "2/3", "1/3", 0.25], ["Cl", "12i", 0.0093, 0.3476, 0.6257]], "relaxed_in": "r²SCAN+rVV10", "starting_structure": "a calculated one from the Alexandria database"}, "ground_state": {"method": "r²SCAN+rVV10", "program": "dft", "energy_above_hull_meV_per_atom": 9, "magnetic_order": "none"}, "notes_on_the_results": {"notes": ["Without the coupling, neither edge is a threefold level that lies clear of the other bands, so no split-off energy is given."]}, "run_times": {"this_property": ["r²SCAN single point, 2 runs (18 atoms): 10 s (32 k-points) and 18 s (108 k-points) on 4 vCPUs (AMD EPYC).", "r²SCAN single point with band energies, 3 runs (18 atoms, 75 k-points): from 10 s (bands at 22 k-points) to 14 s (bands at 42 k-points) on 16 vCPUs (AMD EPYC), summing to 35 s.", "r²SCAN+SOC single point with band energies (18 atoms, 48 k-points, with a search for the band edges over many further k-points): 15 s on 16 vCPUs (AMD EPYC).", "Together these used 15 vCPU-minutes."]}}